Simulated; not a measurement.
{"formula": "LaMnAsO", "space_group": "P4/nmm", "property": "phonon spectrum", "method": {"name": "harmonic phonons by finite displacements in r²SCAN", "program": "The DFT code for the forces and phonopy 4.13 for the interpolation, with our own scripts for the force constants and sums", "known_error": "In our tests of r²SCAN on magnetic insulators, mostly with a U, the highest optical frequency at Γ, without any longitudinal shift, was typically 1% from the measured one and at worst 35% (17 crystals), and the entropy, which lacks the spins' part, up to 22% too low (4)."}, "notes": ["The force constants are from frozen waves at 7 distinct wavevectors, on a superlattice that is at least 11 Å across.", "The LO–TO splitting is from Born charges and ε∞ found by perturbation theory with PBEsol+U, on the crystal as relaxed in PBEsol+U, with a U of 3.9 eV on Mn, so the longitudinal modes and the highest frequency are less sure than the rest.", "The optical frequencies at Γ are without the shift of the longitudinal modes.", "The sums over the modes are given whether or not the crystal survives to each temperature, and leave out anharmonicity, thermal expansion and the spins' part.", "An instability between the calculated wavevectors could be missed, as could a weak one to a uniform strain.", "The Debye temperature is that of a Debye spectrum with the same mean frequency, and can lie far from the usual one, which rests on the sound waves.", "The dispersion's lines are in the reciprocal axes of the conventional cell, and run from Γ up to the wave that doubles the primitive cell. A point with * is interpolated, which is least sure for the lowest branches, and can make a real mode imaginary. At ζ = 0 the longitudinal modes have their shift for that direction.", "The remaining notes are on the crystal's structure and ground state.", "r²SCAN can choose the wrong magnetic order, or give one to a crystal that really has none."], "caution": "The crystal's structure or ground state is in some doubt; see the notes after the results.", "structure": {"origin_choice": 2, "cell": {"a": 4.118, "c": 9.075}, "sites": [["La", "2c", 0.25, 0.25, 0.3675], ["Mn", "2a", 0.75, 0.25, 0], ["As", "2c", 0.25, 0.25, 0.835], ["O", "2b", 0.75, 0.25, 0.5]], "relaxed_in": "r²SCAN", "starting_structure": "a calculated one from the Open Quantum Materials Database"}, "values": {"has_imaginary_modes": false, "highest_frequency_cm-1": 523, "optical_frequencies_at_gamma_cm-1": [62, 62, 91, 112, 112, 123, 123, 167, 170, 197, 215, 215, 226, 226, 247, 298, 298, 299, 419, 419, 427], "highest_longitudinal_frequency_at_gamma_cm-1": 516, "frequencies_at_zone_boundary_cm-1": {"Z": [38, 38, 46, 46, 66, 74, 117, 117, 120, 120, 167, 182, 192, 215, 215, 226, 226, 255, 298, 298, 299, 419, 419, 523], "X": [86, 86, 94, 94, 96, 96, 101, 101, 158, 158, 181, 181, 195, 195, 217, 217, 234, 234, 319, 319, 362, 362, 452, 452], "R": [88, 88, 90, 90, 95, 95, 101, 101, 159, 159, 182, 182, 195, 195, 217, 217, 234, 234, 318, 318, 361, 361, 453, 453], "M": [94, 94, 115, 115, 119, 119, 130, 130, 159, 159, 167, 167, 203, 203, 210, 210, 247, 247, 279, 279, 281, 281, 513, 513], "A": [97, 97, 114, 114, 123, 123, 126, 126, 159, 159, 166, 166, 202, 202, 211, 211, 248, 248, 279, 279, 282, 282, 512, 512]}, "dispersion_cm-1": {"(ζ, 0, 0)": {"ζ = 0": [0, 0, 0, 62, 71, 91, 112, 112, 123, 123, 167, 170, 197, 215, 225, 226, 226, 247, 298, 299, 381, 419, 419, 427], "ζ = 1/8*": [26, 30, 48, 67, 77, 87, 112, 121, 122, 133, 168, 170, 191, 215, 223, 225, 226, 246, 299, 303, 393, 396, 415, 441], "ζ = 1/4*": [52, 56, 80, 83, 84, 87, 110, 116, 137, 155, 171, 173, 181, 214, 216, 223, 227, 243, 300, 317, 364, 403, 416, 453], "ζ = 3/8*": [76, 78, 84, 89, 92, 101, 105, 108, 148, 168, 173, 178, 184, 207, 215, 220, 230, 239, 307, 338, 338, 384, 437, 457], "ζ = 1/2": [86, 86, 94, 94, 96, 96, 101, 101, 158, 158, 181, 181, 195, 195, 217, 217, 234, 234, 319, 319, 362, 362, 452, 452]}, "(ζ, ζ, 0)": {"ζ = 0": [0, 0, 0, 62, 71, 91, 112, 112, 123, 123, 167, 170, 197, 215, 225, 226, 226, 247, 298, 299, 381, 419, 419, 427], "ζ = 1/8*": [35, 42, 64, 69, 84, 87, 121, 121, 127, 135, 168, 171, 186, 212, 219, 225, 229, 245, 290, 302, 384, 404, 411, 452], "ζ = 1/4*": [68, 77, 79, 84, 105, 108, 127, 132, 137, 164, 169, 170, 185, 202, 208, 220, 235, 244, 282, 299, 341, 361, 463, 481], "ζ = 3/8*": [85, 90, 99, 105, 115, 126, 127, 129, 150, 164, 166, 181, 191, 198, 208, 213, 243, 246, 277, 290, 303, 307, 500, 504], "ζ = 1/2": [94, 94, 115, 115, 119, 119, 130, 130, 159, 159, 167, 167, 203, 203, 210, 210, 247, 247, 279, 279, 281, 281, 513, 513]}, "(0, 0, ζ)": {"ζ = 0": [0, 0, 0, 62, 62, 108, 112, 112, 123, 123, 167, 170, 197, 215, 215, 226, 226, 257, 298, 298, 299, 419, 419, 516], "ζ = 1/8*": [11, 11, 19, 60, 60, 105, 113, 113, 123, 123, 167, 172, 197, 215, 215, 226, 226, 257, 298, 298, 299, 419, 419, 517], "ζ = 1/4*": [22, 22, 37, 57, 57, 97, 114, 114, 122, 122, 167, 176, 195, 215, 215, 226, 226, 256, 298, 298, 299, 419, 419, 520], "ζ = 3/8*": [32, 32, 51, 51, 54, 85, 116, 116, 121, 121, 167, 180, 193, 215, 215, 226, 226, 255, 298, 298, 299, 419, 419, 522], "ζ = 1/2": [38, 38, 46, 46, 66, 74, 117, 117, 120, 120, 167, 182, 192, 215, 215, 226, 226, 255, 298, 298, 299, 419, 419, 523]}}, "density_of_states": {"bin_width_cm-1": 40, "percent_of_modes": [1, 7, 20, 11, 16, 15, 5, 9, 4, 3, 2, 4, 3]}, "mean_frequency_cm-1": 206, "mean_frequency_by_element_cm-1": {"La": 131, "Mn": 176, "As": 153, "O": 363}, "debye_temperature_of_the_mean_frequency_K": 395, "widest_gap_cm-1": 20, "branch_groups": [{"branches": 18, "range_cm-1": [0, 257], "kinetic_energy_percent": {"Mn": 33, "As": 33, "La": 32}}, {"branches": 6, "range_cm-1": [277, 523], "kinetic_energy_percent": {"O": 96}}], "zero_point_energy_meV_per_atom": 38.3, "vibrational_free_energy_meV_per_atom": {"50 K": 38, "100 K": 35, "200 K": 18, "298 K": -9, "600 K": -132, "1000 K": -354}, "vibrational_entropy_J_per_K_mol_atoms": {"50 K": 2.8, "100 K": 9.7, "200 K": 21.7, "298 K": 30.3, "600 K": 46.8, "1000 K": 59.3}, "isochoric_heat_capacity_J_per_K_mol_atoms": {"50 K": 6.1, "100 K": 13.8, "200 K": 20.4, "298 K": 22.6, "600 K": 24.3, "1000 K": 24.7}, "isochoric_specific_heat_at_298_K_J_per_g_K": 0.317, "mean_on_site_force_constant_N_per_m": {"La": 171, "Mn": 111, "As": 118, "O": 132}, "rms_displacement_along_one_axis_at_298_K_Å": {"La": 0.075, "Mn": 0.09, "As": 0.087, "O": 0.084}, "rms_displacement_along_one_axis_at_0_K_Å": {"La": 0.033, "Mn": 0.046, "As": 0.042, "O": 0.057}, "rms_displacement_by_axis_at_298_K_Å": {"La": {"c": 0.08, "perpendicular to c": 0.073}, "Mn": {"c": 0.098, "perpendicular to c": 0.086}, "As": {"c": 0.087, "perpendicular to c": 0.088}, "O": {"c": 0.095, "perpendicular to c": 0.079}}}, "ground_state": {"method": "r²SCAN", "program": "dft", "energy_above_hull_meV_per_atom": 0, "magnetic_order": "antiferromagnetic"}, "notes_on_the_results": {"notes": ["The zone's boundary is listed only where a wave doubles the cell. The softest mode there has 89% of its kinetic energy on La, and moves the atoms mostly perpendicular to c.", "The forces are those of its calculated antiferromagnetic order at 0 K.", "The remaining notes are on the crystal's structure and ground state.", "Without a U, the gap in r²SCAN of a compound with moments on an open d shell can be several times too narrow."]}, "run_times": {"this_property": ["r²SCAN single point (8 atoms, 144 k-points, spin-polarised): 26 s on 4 vCPUs (AMD EPYC).", "r²SCAN single point, 30 runs (spin-polarised): from 15 s (8 atoms, 144 k-points) to 97 s (32 atoms, 36 k-points) on 16 vCPUs (AMD EPYC), summing to 22 min.", "PBEsol+U single point, 2 runs (8 atoms, spin-polarised): 11 s (64 k-points) and 21 s (256 k-points) on 4 vCPUs (AMD EPYC).", "PBEsol+U relaxation (8 atoms, 64 k-points, spin-polarised, 5 steps): 17 s on 4 vCPUs (AMD EPYC).", "PBEsol+U single point with band energies, 2 runs (8 atoms, 256 k-points, spin-polarised): 12 s (bands at 3 k-points) and 25 s (bands at 63 k-points) on 4 vCPUs (AMD EPYC).", "PBEsol+U DFPT permittivity and Born charges with their ground state (8 atoms, 144 k-points, 640-point k-mesh for the field's response in a reduced basis, 1,400-point k-mesh for the sum of the electric susceptibility, spin-polarised): 3.4 min on 16 vCPUs (AMD EPYC).", "phonopy, phonon spectrum and thermal properties from given force constants (8 atoms): 2 s on 4 vCPUs (AMD EPYC).", "phonopy, phonon density of states from given force constants (8 atoms): 2 s on 4 vCPUs (AMD EPYC).", "phonopy, phonon dispersion from given force constants (8 atoms): 2 s on 4 vCPUs (AMD EPYC).", "Together these used 6.8 vCPU-hours."]}}